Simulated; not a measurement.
{"material": "AgIn2", "structure_type": "space group I4/mcm", "space_group": "I4/mcm (140)", "method": "Plane-wave PAW DFT, on a perfect, fully ordered crystal. r²SCAN, PBEsol and RPBE each relaxed it at 0 K within its space group, and searched its primitive cell for a lower electronic or magnetic state. Each keeps its own lattice. The main method is r²SCAN, whose lattice and moments any further method takes, with no such search. Spin–orbit coupling is left out unless it's named. Each film or square line is a flawless single crystal at 295 K, with the bulk's bands, and with walls that are assumed to scatter every electron diffusely. Grain boundaries, liners, surface states and confinement are left out, so the narrowest widths only show that model's limit. It's solved in the relaxation-time approximation, in which each state takes the transport time of the nearest patch of the Fermi surface in the bulk's full Boltzmann solution for scattering by phonons. A mean is over 192 evenly spread orientations, as for long grains in series.", "lab_check": "This model passed its lab check on elemental metals' films. With diffuse faces the main method differed from 16 measured rises in resistivity of thin single-crystal films, of 6 elemental metals and nearly all from one laboratory, by 39% on average (12 too low), where our limit for passing is 50%, and gave about half of the one magnet's. It differed from 12 less certain values by a factor of 1.5 on average. An earlier study of this model missed a stricter limit on more films. Lines are unchecked. No compound has a firm check.", "conventional_cell_by_method": {"r²SCAN": {"a_A": 6.9029, "c_A": 5.6418}, "PBEsol": {"a_A": 6.8361, "c_A": 5.5828}, "RPBE": {"a_A": 7.107, "c_A": 5.8153}}, "primitive_cell_in_r²SCAN": {"vectors_A": [[-3.4514, 3.4514, 2.8209], [3.4514, -3.4514, 2.8209], [3.4514, 3.4514, -2.8209]], "fractional_sites": [["Ag", 0.25, 0.25, 0.0], ["Ag", 0.75, 0.75, 0.0], ["In", 0.6549, 0.1549, 0.8098], ["In", 0.3451, 0.8451, 0.1902], ["In", 0.1549, 0.3451, 0.5], ["In", 0.8451, 0.6549, 0.5]]}, "largest_difference_from_a_fuller_solution_on_the_Cartesian_axes_at_5_to_20_nm_percent": {"r²SCAN": 1.5, "PBEsol": 1.5, "RPBE": 1.6, "r²SCAN with spin–orbit coupling": 1.4}, "widths_nm": [2, 3, 4, 5, 7, 10, 15, 20, 30, 50], "mean_resistivity_uohm_cm": {"r²SCAN": {"bulk": 12.9, "film": [34.7, 28.1, 24.5, 22.3, 19.6, 17.6, 16.0, 15.1, 14.3, 13.7], "line": [60.1, 44.6, 36.7, 31.9, 26.4, 22.2, 18.9, 17.3, 15.8, 14.6]}, "PBEsol": {"bulk": 9.64, "film": [30.2, 24.0, 20.7, 18.6, 16.2, 14.2, 12.7, 11.9, 11.1, 10.5], "line": [55.4, 40.4, 32.8, 28.2, 22.8, 18.8, 15.6, 14.0, 12.5, 11.3]}, "RPBE": {"bulk": 16.1, "film": [40.0, 32.7, 28.8, 26.3, 23.4, 21.2, 19.4, 18.5, 17.7, 17.0], "line": [67.3, 50.4, 41.9, 36.7, 30.7, 26.1, 22.6, 20.9, 19.2, 17.9]}, "r²SCAN with spin–orbit coupling": {"bulk": 13.6, "film": [35.8, 29.0, 25.4, 23.1, 20.4, 18.3, 16.7, 15.9, 15.0, 14.4], "line": [61.4, 45.6, 37.7, 32.8, 27.2, 23.0, 19.7, 18.1, 16.5, 15.3]}}, "least_and_most_of_the_orientations_tried_in_r²SCAN_uohm_cm": {"film": {"5 nm": [18.7, 25.5], "10 nm": [16.0, 19.1], "20 nm": [14.2, 16.0]}, "line": {"5 nm": [27.0, 35.4], "10 nm": [20.0, 23.8], "20 nm": [16.4, 18.2]}}, "by_top_face_in_r²SCAN_uohm_cm": {"(001), with the current along [100]": {"film": {"5 nm": 24.9, "10 nm": 18.3, "20 nm": 15.2}, "line": {"5 nm": 35.1, "10 nm": 23.5, "20 nm": 17.8}}, "(001), with the current at right angles to [100]": {"film": {"5 nm": 24.9, "10 nm": 18.3, "20 nm": 15.2}, "line": {"5 nm": 35.1, "10 nm": 23.5, "20 nm": 17.8}}, "(100), with the current along [001]": {"film": {"5 nm": 22.8, "10 nm": 18.4, "20 nm": 15.9}, "line": {"5 nm": 29.8, "10 nm": 22.2, "20 nm": 17.9}}, "(100), with the current at right angles to [001]": {"film": {"5 nm": 24.3, "10 nm": 18.6, "20 nm": 15.5}, "line": {"5 nm": 35.1, "10 nm": 23.5, "20 nm": 17.8}}, "(110), with the current along [1-11]": {"film": {"5 nm": 18.7, "10 nm": 16.0, "20 nm": 14.4}, "line": {"5 nm": 27.0, "10 nm": 20.0, "20 nm": 16.4}}, "(110), with the current at right angles to [1-11]": {"film": {"5 nm": 19.9, "10 nm": 16.9, "20 nm": 15.2}, "line": {"5 nm": 33.5, "10 nm": 23.1, "20 nm": 17.9}}, "(101), with the current along [11-1]": {"film": {"5 nm": 20.9, "10 nm": 16.9, "20 nm": 14.8}, "line": {"5 nm": 27.4, "10 nm": 20.3, "20 nm": 16.6}}, "(101), with the current at right angles to [11-1]": {"film": {"5 nm": 21.3, "10 nm": 17.1, "20 nm": 14.9}, "line": {"5 nm": 29.4, "10 nm": 21.0, "20 nm": 16.8}}, "(111), with the current along [10-1]": {"film": {"5 nm": 23.5, "10 nm": 18.0, "20 nm": 15.3}, "line": {"5 nm": 34.3, "10 nm": 23.3, "20 nm": 17.9}}, "(111), with the current at right angles to [10-1]": {"film": {"5 nm": 22.5, "10 nm": 17.4, "20 nm": 14.9}, "line": {"5 nm": 31.3, "10 nm": 21.9, "20 nm": 17.2}}}, "mean_resistivity_of_a_10_nm_line": {"range_across_methods_as_percent_of_their_mean": 33.0, "over_copper's_in_the_same_functional": {"r²SCAN": 2.73, "PBEsol": 2.34, "RPBE": 3.01, "r²SCAN with spin–orbit coupling": 2.83}}, "mean_resistivity_of_a_5_nm_line": {"range_across_methods_as_percent_of_their_mean": 26.0, "over_copper's_in_the_same_functional": {"r²SCAN": 2.2, "PBEsol": 1.96, "RPBE": 2.38, "r²SCAN with spin–orbit coupling": 2.26}}, "run_times": ["r²SCAN relaxation of the crystal, with a search for lower electronic states, in the DFT code (6 atoms): 372 s on 32 vCPUs (AMD EPYC 9755).", "PBEsol relaxation of the crystal, with a search for lower electronic states, in the DFT code (6 atoms): 98 s on 32 vCPUs (AMD EPYC).", "RPBE relaxation of the crystal, with a search for lower electronic states, in the DFT code (6 atoms): 227 s on 32 vCPUs (AMD EPYC).", "r²SCAN phonons and phonon-limited resistivity, in the DFT code (6 atoms): 1,306 s on 32 vCPUs (AMD EPYC 9755).", "PBEsol phonons and phonon-limited resistivity, in the DFT code (6 atoms): 1,097 s on 32 vCPUs (Intel Xeon).", "RPBE phonons and phonon-limited resistivity, in the DFT code (6 atoms): 905 s on 32 vCPUs (AMD EPYC).", "r²SCAN with spin–orbit coupling phonons and phonon-limited resistivity, in the DFT code (6 atoms): 11,658 s on 32 vCPUs (Intel Xeon)."]}